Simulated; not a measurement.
{"formula": "BaZn2Ge2", "space_group": "I4/mmm", "property": "Bader charges", "method": {"name": "r²SCAN, with Bader's analysis of the density", "program": "our DFT code", "known_error": "In our tests on over 100 crystals, our DFT code's and VASP's mean charges of an element differed by 0.01 e in the median, and by about 0.3 e at most, in perchlorates, where our DFT code's match a calculation with all the electrons."}, "notes": ["A Bader charge is not an oxidation state: in a salt it's usually smaller, and in an alloy it also counts how the atoms share the space.", "Our own script averages the atoms' charges, and gives any maximum of the density on a bond between two like atoms of a non-metal or metalloid to those atoms.", "Electrons between the atoms, as in an electride, count as an atom's unless the density has a maximum there."], "caution": "The crystal's structure or ground state is in some doubt; see the notes after the results.", "values": {"mean_charges_e": {"Ba": 1.23, "Zn": -0.09, "Ge": -0.53}, "mean_basin_volumes_Å3": {"Ba": 25.7, "Zn": 18.2, "Ge": 23.6}}, "structure": {"cell": {"a": 4.521, "c": 10.686}, "sites": [["Ba", "2a", 0, 0, 0], ["Zn", "4e", 0, 0, 0.3791], ["Ge", "4d", 0, 0.5, 0.25]], "relaxed_in": "r²SCAN", "starting_structure": "a calculated one from the Alexandria database"}, "ground_state": {"method": "r²SCAN", "program": "our DFT code", "energy_above_hull_meV_per_atom": 84, "magnetic_order": "none"}, "notes_on_the_results": {"notes": ["The remaining notes are on the crystal's structure and ground state.", "The crystal lies 84 meV per atom above another structure of this formula, one from the Materials Project in space group I4/mmm too but with its atoms arranged differently."]}, "run_times": {"this_property": ["Our DFT code, r²SCAN single point with Bader charges (5 atoms, 864 k-points): 12 s on 4 vCPUs (AMD EPYC)."]}}